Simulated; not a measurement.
{"material": "SrNi2P4", "space_group": "Fddd (70)", "method": "Plane-wave PAW DFT in our DFT code, on a perfect, fully ordered crystal, which may really be disordered, or stable only at another pressure or temperature. The main method, r²SCAN, relaxed it at 0 K within its space group, and searched its primitive cell for a lower electronic or magnetic state. Its Fermi surface is in r²SCAN, PBEsol, LAK (the meta-GGA of Lebeda, Aschebrock and Kümmel), HSE06 and r²SCAN with spin–orbit coupling, all from that structure and any moments, with no further search. Spin–orbit coupling is left out unless it's named. The interpolated bands were cut into sheets at a row of energies, for a thermal mean at 295 K, and Chambers's formula was summed over the electrons' semiclassical orbits on them, without magnetic breakdown. Except in any section on phonons, the scattering isn't calculated. Every state is assumed to have either the same mean free path λ or the same relaxation time, whose size then cancels from the weak-field Hall coefficient.", "definitions": "The Hall tensor R is that of E = (R B) × J, and is negative for electrons. Its mean is a third of its trace. The Hall density is 1/|eR|, from that mean, and counts the carriers only for a single round pocket. ρλ is the resistivity times an equal path, and its mean is that of the mean conductivity. The Hall mobility is the size of the mean R over the mean resistivity, so in an anisotropic metal it mixes directions. It's left out where the anisotropy is extreme, or puts it above the mobility for every choice of axes. The ballistic conductance is per area of the named plane. x lies along a, y in the plane of a and b, and z at right angles to both.", "tests": "Our tests, as shares of a Hall tensor's largest component (or of 0.5e-10 m³/C, if that is more), for assumed scattering: in the main method, finer meshes and sheets moved about 4,000 metals' tensors at 0 K by a median 0.3%, about one in 100 by over 10%, and the worst by 56%. Our own sum over the triangles stands in for the orbits where the usual sheets failed, where ρλ differs over tenfold between directions, or where the tensors at 0 and 295 K lie very far apart. In PBEsol, VASP with BoltzTraP2 repeated 131 cells of up to 8 atoms within a median 2.5% for equal paths and 5% for equal times, though a tenth were over about 20% off, and the worst 73%. The finer settings moved the mean transverse magnetoresistance at 100 T nm by a median 0.3% of itself and up to 20%, where it's over 0.001%. HSE06's k-mesh is twice as coarse as the others', and neither it nor the phonons' meshes were tested.", "lab_check": "Our Hall coefficients missed their lab check, which was fixed beforehand for equal paths. In 15 nonmagnetic compounds at room temperature, two of them silicides and none an aluminide, the main method's differed from the measured ones by a median 59%, with one sign wrong, and 5 of 14 elements' signs were wrong too. For equal times the compounds' differed by 57%, with no sign wrong. With the phonons' own scattering they differed by 39%, with no sign wrong, in the 14 that gave a value. Most of the measurements are of films or were read off figures, and three doubtful ones were left out. Other studies of three of our worst misses, which we looked for only afterwards, differ from those used by up to tenfold and lie nearer to ours, so these figures may overstate our errors up to twofold.", "doubts": ["Some of these results are doubtful; see the notes after them."], "with_the_phonons'_scattering": "Its phonons weren't calculated, so its stability is unchecked too.", "Hall_coefficient_at_295_K_for_assumed_scattering_1e-10_m3_C": {"r²SCAN": {"equal_mean_free_paths": {"field along a": 0.594, "field along b": -4.0, "field along c": 0.431, "mean": -0.993}, "equal_relaxation_times": {"field along a": 0.929, "field along b": -5.36, "field along c": 4.48, "mean": 0.019}}, "PBEsol": {"equal_mean_free_paths": {"field along a": 1.01, "field along b": -2.93, "field along c": -0.374, "mean": -0.763}, "equal_relaxation_times": {"field along a": 1.22, "field along b": -4.19, "field along c": 3.79, "mean": 0.271}}, "LAK": {"equal_mean_free_paths": {"field along a": 0.692, "field along b": -4.92, "field along c": 1.15, "mean": -1.03}, "equal_relaxation_times": {"field along a": 0.652, "field along b": -6.6, "field along c": 5.03, "mean": -0.306}}, "HSE06": {"equal_mean_free_paths": {"field along a": 1.2, "field along b": -3.47, "field along c": 2.41, "mean": 0.048}, "equal_relaxation_times": {"field along a": 1.28, "field along b": -5.96, "field along c": 6.0, "mean": 0.441}}, "r²SCAN with spin–orbit coupling": {"equal_mean_free_paths": {"field along a": 0.711, "field along b": -4.15, "field along c": 0.487, "mean": -0.985}, "equal_relaxation_times": {"field along a": 1.12, "field along b": -5.3, "field along c": 4.55, "mean": 0.121}}}, "its_mean_for_equal_paths": {"sign": "It's within 0.05e-10 m³/C of zero in at least one method, so its sign is unsure.", "range_across_methods_1e-10_m3_C": 1.08, "as_percent_of_their_mean_size": 140.0, "equal_times_give_the_opposite_sign_in": ["PBEsol", "r²SCAN with spin–orbit coupling"]}, "from_that_mean": {"r²SCAN": {"sign": "as of electrons", "Hall_density_1e22_per_cm3": 6.29, "Hall_density_per_atom": 1.05, "Hall_mobility_for_each_nm_of_path_cm2_V_s": 0.405}, "LAK": {"sign": "as of electrons", "Hall_density_1e22_per_cm3": 6.08, "Hall_density_per_atom": 1.01, "Hall_mobility_for_each_nm_of_path_cm2_V_s": 0.403}}, "by_band_in_r²SCAN_for_equal_paths": {"about": "The bands near the Fermi level, upwards in energy, but for those with next to no part. Two that a screw axis sticks together on a face of the zone count as one.", "bands": [{"percent_of_the_conductivity": 5.8, "part_of_the_mean_Hall_coefficient_1e-10_m3_C": 1.96}, {"percent_of_the_conductivity": 43.6, "part_of_the_mean_Hall_coefficient_1e-10_m3_C": 1.61}, {"percent_of_the_conductivity": 37.3, "part_of_the_mean_Hall_coefficient_1e-10_m3_C": -2.57}, {"percent_of_the_conductivity": 13.2, "part_of_the_mean_Hall_coefficient_1e-10_m3_C": -1.99}]}, "magnetoresistance": {"about": "The rise of the resistivity in a field, in % and to no finer than 0.001, for equal paths. It depends only on the field times the path. A mean is over fields and currents along x, y and z. These values have no lab check.", "transverse_mean": {"r²SCAN": {"100 T nm": 2.1, "1000 T nm": 57.0}, "PBEsol": {"100 T nm": 2.1, "1000 T nm": 57.0}, "LAK": {"100 T nm": 2.0, "1000 T nm": 57.0}, "HSE06": {"100 T nm": 1.8, "1000 T nm": 56.0}, "r²SCAN with spin–orbit coupling": {"100 T nm": 1.9, "1000 T nm": 56.0}}, "longitudinal_mean": {"r²SCAN": {"100 T nm": 0.7, "1000 T nm": 17.0}, "PBEsol": {"100 T nm": 0.73, "1000 T nm": 17.0}, "LAK": {"100 T nm": 0.7, "1000 T nm": 17.0}, "HSE06": {"100 T nm": 0.61, "1000 T nm": 18.0}, "r²SCAN with spin–orbit coupling": {"100 T nm": 0.65, "1000 T nm": 16.0}}, "in_r²SCAN_at_100_T_nm": {"field along x": {"current along x": 0.84, "current along y": 1.5, "current along z": 3.2}, "field along y": {"current along x": 1.8, "current along y": 0.39, "current along z": 2.0}, "field along z": {"current along x": 2.0, "current along y": 1.8, "current along z": 0.88}}}, "Fermi_surface": {"r²SCAN": {"rho_lambda_1e-16_ohm_m2": {"along a": 28.0, "along b": 17.9, "along c": 32.7, "mean": 24.5}, "mean_speed_1e5_m_s": 4.17, "ballistic_conductance_1e15_S_m2": {"(001)": 0.257, "(100)": 0.281, "(010)": 0.373, "(110)": 0.306, "(101)": 0.281, "(011)": 0.354, "(111)": 0.304}}, "PBEsol": {"rho_lambda_1e-16_ohm_m2": {"along a": 27.1, "along b": 17.3, "along c": 30.6, "mean": 23.6}, "mean_speed_1e5_m_s": 4.14, "ballistic_conductance_1e15_S_m2": {"(001)": 0.271, "(100)": 0.29, "(010)": 0.387, "(110)": 0.318, "(101)": 0.29, "(011)": 0.368, "(111)": 0.315}}, "LAK": {"rho_lambda_1e-16_ohm_m2": {"along a": 28.4, "along b": 18.4, "along c": 35.3, "mean": 25.4}, "mean_speed_1e5_m_s": 3.99, "ballistic_conductance_1e15_S_m2": {"(001)": 0.241, "(100)": 0.275, "(010)": 0.36, "(110)": 0.298, "(101)": 0.275, "(011)": 0.341, "(111)": 0.295}}, "HSE06": {"rho_lambda_1e-16_ohm_m2": {"along a": 29.9, "along b": 20.8, "along c": 39.5, "mean": 28.1}, "mean_speed_1e5_m_s": 5.17, "ballistic_conductance_1e15_S_m2": {"(001)": 0.215, "(100)": 0.255, "(010)": 0.319, "(110)": 0.273, "(101)": 0.254, "(011)": 0.304, "(111)": 0.27}}, "r²SCAN with spin–orbit coupling": {"rho_lambda_1e-16_ohm_m2": {"along a": 28.2, "along b": 17.9, "along c": 33.0, "mean": 24.7}, "mean_speed_1e5_m_s": 4.14, "ballistic_conductance_1e15_S_m2": {"(001)": 0.254, "(100)": 0.279, "(010)": 0.37, "(110)": 0.304, "(101)": 0.279, "(011)": 0.352, "(111)": 0.302}}}, "at_0_K": {"Hall_coefficient_1e-10_m3_C": {"r²SCAN": {"equal_mean_free_paths": {"field along a": -1.33, "field along b": -5.26, "field along c": 0.434, "mean": -2.05}, "equal_relaxation_times": {"field along a": 0.52, "field along b": -5.88, "field along c": 4.75, "mean": -0.205}}}, "largest_change_of_a_component_with_finer_meshes_and_sheets_in_r²SCAN": {"equal_mean_free_paths": {"1e-10_m3_C": 0.014, "percent_of_the_largest_component": 0.3}, "equal_relaxation_times": {"1e-10_m3_C": 0.008, "percent_of_the_largest_component": 0.1}}}, "copper_calculated_likewise": {"Hall_coefficient_at_295_K_1e-10_m3_C": {"with_the_phonons'_scattering": {"r²SCAN": -0.399, "PBEsol": -0.389, "RPBE": -0.477}, "equal_mean_free_paths": {"r²SCAN": -0.357, "PBEsol": -0.358, "LAK": -0.35, "HSE06": -0.375}, "equal_relaxation_times": {"r²SCAN": -0.452, "PBEsol": -0.453, "LAK": -0.444, "HSE06": -0.472}}, "transverse_magnetoresistance_at_100_T_nm_percent": {"r²SCAN": 0.027, "PBEsol": 0.027, "LAK": 0.027, "HSE06": 0.028}}, "structure_in_r²SCAN": {"conventional_cell": {"lengths_A": [5.1902, 9.53, 18.883], "angles_deg": [90.0, 90.0, 90.0]}, "primitive_vectors_A": [[0.0, 4.765, 9.4415], [2.5951, 0.0, 9.4415], [2.5951, 4.765, 0.0]], "fractional_sites": [["Sr", 0.75, 0.75, 0.75], ["Sr", 0.5, 0.5, 0.5], ["Ni", 0.1301, 0.1301, 0.3699], ["Ni", 0.3699, 0.3699, 0.1301], ["Ni", 0.1199, 0.1199, 0.8801], ["Ni", 0.8801, 0.8801, 0.1199], ["P", 0.4462, 0.9399, 0.439], ["P", 0.9399, 0.4462, 0.1749], ["P", 0.439, 0.1749, 0.4462], ["P", 0.1749, 0.439, 0.9399], ["P", 0.8038, 0.3101, 0.811], ["P", 0.3101, 0.8038, 0.0751], ["P", 0.811, 0.0751, 0.8038], ["P", 0.0751, 0.811, 0.3101]]}, "notes_on_the_results": {"doubts": ["In HSE06 the program warned of a possible lower state, with a gap or unpaired spins, though true metals can get that warning too. None was searched for.", "In r²SCAN its bands' parts of the mean Hall coefficient for equal paths nearly cancel, so unequal scattering could change even its sign."]}, "run_times": ["r²SCAN relaxation of the crystal, with a search for lower electronic states, in our DFT code (14 atoms): 1,141 s on 32 vCPUs (Intel Xeon).", "r²SCAN Fermi sheets at 295 K, with their orbits in a magnetic field, in our DFT code (14 atoms): 833 s on 16 vCPUs (Intel Xeon).", "r²SCAN Fermi sheets at 0 K, with their orbits in a magnetic field, in our DFT code, 2 runs (14 atoms): 59 to 197 s each on 16 vCPUs (AMD EPYC).", "PBEsol Fermi sheets at 295 K, with their orbits in a magnetic field, in our DFT code (14 atoms): 343 s on 16 vCPUs (Intel Xeon).", "LAK Fermi sheets at 295 K, with their orbits in a magnetic field, in our DFT code (14 atoms): 207 s on 16 vCPUs (Intel Xeon).", "HSE06 Fermi sheets at 295 K, with their orbits in a magnetic field, in our DFT code (14 atoms): 475 s on 16 vCPUs (AMD EPYC).", "r²SCAN with spin–orbit coupling Fermi sheets at 295 K, with their orbits in a magnetic field, in our DFT code (14 atoms): 507 s on 16 vCPUs (Intel Xeon)."]}